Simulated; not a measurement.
{"property": "capture of carriers at a defect's level", "host": "wurtzite AlN", "formula": "AlN", "space_group": "P6_3mc", "defect": "N on a site of Al", "symbol": "N_Al", "level": "(+2/+1)", "series": ["Capture at the levels of N_Al in wurtzite AlN", "Capture at the (+2/+1) level of N_Al in wurtzite AlN, alone and with a neighbouring defect", "Capture at the (+2/+1) level of defects on a site of Al in wurtzite AlN", "Capture at the (+2/+1) level of N on a cation's site, in several hosts"], "method": "Every value is calculated by DFT, and not measured, in our plane-wave PAW DFT code. Each is under its method's name: the screened hybrid HSE06; DD-r²SCAN, which is r²SCAN with a share of 1/ε∞ = 0.236 of unscreened exact exchange; the middle-range hybrid HISS; or plain r²SCAN, whose gap is too narrow. The cell has 160 sites, on r²SCAN's lattice, with one mean-value k-point and smooth cutoffs centred on 480 eV (HSE06 and HISS) and 510 eV (DD-r²SCAN and r²SCAN). Each charge's start came from a search of many sites, shapes and spins in r²SCAN and HSE06. HSE06 relaxed those starts. To find two states that a downhill path joins, one charge's structure is then given the other charge and relaxed. Each method relaxed both states at those spins, and followed each along the line through the minima, with closed shells kept unpolarised. Lower electronic states were searched for at both minima's structures, and not at the other points. The points take a looser SCF tolerance than the default, which moved a test's energy by under 0.2 meV. Where the carrier leaves its orbital on the defect, the difference of the two curves is extended as a straight line. Levels have Kumagai and Oba's correction (Phys. Rev. B 89, 195205), and count from that method's own band edges. The ions beyond the cell are added, as a second vibration that a point charge displaces, to the relaxation energies, Huang–Rhys factors, light, barriers and cross-sections. Cross-sections follow Alkauskas, Yan and Van de Walle (Phys. Rev. B 90, 075202), on each method's anharmonic curves. All take HSE06's electron–phonon coupling with the bands within 26 meV of the edge, uncorrected for the cell's charge, and a point charge's Sommerfeld factor at HSE06's harmonic mean mass. That analysis is by our own code. There is no spin–orbit coupling, dispersion term, vibrational entropy or narrowing of the gap by vibrations.", "lab_check": {"result": "This kind missed most of the marks that were set before it was compared with measurements. Only its levels passed. The figures are HSE06's, mostly for Si, Ge and GaN, and no gate oxide or silicon nitride was checked.", "levels": "Passed in HSE06 and DD-r²SCAN, and missed in the other two. 55 of 57 were found, and missed by 0.13 eV on average (10% of the gap), and by up to 0.67. DD-r²SCAN's missed by 0.13, HISS's by 0.18 and r²SCAN's by 0.28. Differences within a host missed by 0.14 eV, which is 90% of their mean size, though those over 0.2 eV had the right sign in 93% of pairs. The only three in oxides (Ga₂O₃ and ZnO) were all about 0.4 eV too shallow (34 to 71% of their depth). HSE06's gaps of GaN and AlN are 8% too narrow, and the other hybrids' 5 to 16% too wide. Oxides' gaps may be further off.", "relaxation_energies": "Missed. 20 were too large by 0.17 eV on average (53% of the measured mean), as an offset and not a factor, and the other hybrids' were larger still. In GaN about 0.07 eV of that comes from how the measured ones are defined. Changes within a host were good to 28%, and those over 0.1 eV had the right sign in 96% of pairs. Ten phonon energies were 37% too low, largely as they leave out the ions beyond the cell.", "light": "Missed. All 16 energies were too low, by 0.45 eV on average (17%; DD-r²SCAN's missed by 12% and HISS's by 11%) and by up to 1.3 in ZnO, though changes over 0.2 eV within a host all had the right sign. Ten widths in GaN were within 11% on average, but their order was unreliable.", "cross_sections": "Missed badly. 30 of 44 got a value. The 16 that release under three times their relaxation energy were off by a median factor of 10, and by up to 10⁵. The other 14 were off by a median factor of about 6,000, and by up to 10¹⁰ or more, nearly all too low, as were all 7 at attractive centres.", "barriers": "Missed. The cross-sections' own had a value for only 11, which missed by 0.02 eV on average, or as much as their size. Of the 16 classical barriers on the curves, 8 were under 0.1 eV, and the rest were 0.12 to 2.3 eV. So a high barrier or a small cross-section here doesn't show that the real capture is slow."}, "known_error": "A random sample, of 69 levels of 25 defects, was repeated in HSE06 in a cell about twice as large, at one k-point. In gaps over 2 eV the levels moved by 0.3% of the gap on average, the relaxation energies by 1.5% of their mean and the barriers by 5% of theirs. In narrower gaps those were 1.3%, 7% and 27%, the last mostly in a few cases. Cross-sections typically moved under twofold, but at worst by over 10⁵ (in Ge). By the later, fuller set of those repeats, about one in nine distances between the minima, and one in seven Huang–Rhys factors, moved by 10% or more. Searching 26 crossings in all coordinates changed their barriers by about 20% of their mean, and lowered 5 by over 0.1 eV. In a small cell, VASP's HSE06 repeated 172 sums of the two relaxation energies to 0.3% of their mean in the wider gaps, and to 0.5% in the narrower. In one more it ended in another electronic state, and was 55% higher. A barrier that rests on an extended curve is rough. Searching 47 defects again, with three times the random moves, found a state that was over 0.1 eV lower at 5 of their 154 stable charges (3%), all in oxides.", "definitions": "Q is the mass-weighted distance along the straight line from the higher charge's minimum (x = 0) to the lower's (x = 1). A charge's relaxation energy is its energy at the other's structure above its own minimum. Its phonon energy is from the cell's curvature along Q about that minimum, and its Huang–Rhys factor counts the phonons in its relaxation. A barrier on the curves is the least classical energy at which the two states meet, with the carrier at its band's edge. Tunnelling or a crossing off the line can make a real activation energy far lower, and a repulsive centre's field adds to it. Marcus's is (released − λ)²/4λ, for the mean relaxation energy λ, where the two are within twofold. A capture is inverted if it releases more than the final charge's relaxation energy. Light's energies are vertical ones, between the level and that band's edge. They're given where they lie in the gap and both charges keep the carrier on the defect, and don't show that it glows. A width is at half height, for a Gaussian. It takes one vibration along the line for all those in the cell, and so is narrower than they would give wherever soft and stiff ones both take part. A cross-section is for direct capture by many phonons alone, into one final structure, and is the coefficient over √(3kT/m), with the density-of-states mass. It leaves out capture through excited or hydrogen-like states, other vibrations, Auger capture and light, so a real one can be far larger. The carrier is taken to be in its band, though many oxides trap holes by themselves. A host's atom between the sites, with an empty site beside it, has sometimes just swung aside by about 1 Å, with its bonds whole. A small v is a vacancy.", "notes_with_values_in_HSE06_unless_they_name_another_method": ["Some of these results are doubtful; see the notes after them."], "band_gap_eV": {"HSE06": 5.59, "DD-r²SCAN": 6.65, "HISS": 6.62, "r²SCAN": 4.91}, "level_above_valence_band_eV": {"HSE06": 1.31, "DD-r²SCAN": 1.59, "HISS": 1.62, "r²SCAN": 0.61}, "distance_between_the_minima_u½Å": {"HSE06": 3.47, "DD-r²SCAN": 3.59, "HISS": 3.75, "r²SCAN": 2.97}, "longest_move_of_an_atom_Å": {"HSE06": 0.54, "DD-r²SCAN": 0.55, "HISS": 0.58, "r²SCAN": 0.52}, "part_of_each_relaxation_energy_from_ions_beyond_the_cell_eV": 0.2, "states": [{"charge": 2, "net_spin_μB": 0, "structure_in_HSE06": "One N lies on a 4-fold site of Al, with 4 N at 1.54 to 1.55 Å.", "relaxation_energy_eV": {"HSE06": 1.08, "DD-r²SCAN": 1.12, "HISS": 1.34, "r²SCAN": 0.73}, "phonon_energy_meV": {"HSE06": 62, "DD-r²SCAN": 62, "HISS": 71, "r²SCAN": 49}, "Huang_Rhys_factor": {"HSE06": 16.0, "DD-r²SCAN": 17.0, "HISS": 18.0, "r²SCAN": 13.0}}, {"charge": 1, "net_spin_μB": 1, "structure_in_HSE06": "One N lies 0.46 Å from a 4-fold site of Al, with 3 N at 1.44 to 1.45 Å.", "relaxation_energy_eV": {"HSE06": 2.56, "DD-r²SCAN": 2.8, "HISS": 3.14, "r²SCAN": 2.27}, "phonon_energy_meV": {"HSE06": 37, "DD-r²SCAN": 40, "HISS": 42, "r²SCAN": 42}, "Huang_Rhys_factor": {"HSE06": 66.0, "DD-r²SCAN": 67.0, "HISS": 71.0, "r²SCAN": 51.0}}], "electron_capture": {"reaction": "N_Al(+2) + e⁻ → N_Al(+1)", "centre": "attractive", "energy_released_eV": {"HSE06": 4.29, "DD-r²SCAN": 5.06, "HISS": 4.99, "r²SCAN": 4.3}, "barrier_on_the_curves_eV": {"HSE06": "not found, as the level stops moving", "DD-r²SCAN": "not found, as the level stops moving", "HISS": "not found, as the level stops moving", "r²SCAN": "not found, as the level stops moving"}, "emitted_light_eV": {"HSE06": 1.73, "DD-r²SCAN": 2.26, "HISS": 1.86, "r²SCAN": 2.03}, "absorbed_light_that_frees_the_carrier_eV": {"HSE06": 5.37, "DD-r²SCAN": 6.18, "HISS": 6.34}, "no_cross_section": "The curves give none."}, "hole_capture": {"reaction": "N_Al(+1) + h⁺ → N_Al(+2)", "centre": "repulsive", "energy_released_eV": {"HSE06": 1.31, "DD-r²SCAN": 1.59, "HISS": 1.62, "r²SCAN": 0.61}, "barrier_on_the_curves_eV": {"HSE06": 0.04, "DD-r²SCAN": "not found, as the level stops moving", "HISS": 0.07, "r²SCAN": 0.01}, "emitted_light_eV": {"HSE06": 0.22, "DD-r²SCAN": 0.47, "HISS": 0.28}, "absorbed_light_that_frees_the_carrier_eV": {"HSE06": 3.86, "DD-r²SCAN": 4.39, "HISS": 4.76, "r²SCAN": 2.88}, "doubts_on_the_cross_section": "The coupling was taken at a minimum beyond the stretch over which the curves follow one orbital, so it may be another orbital's.", "direct_multiphonon_cross_section_at_300_K_cm²": {"HSE06": 3.5e-18, "HISS": 2.4e-18, "r²SCAN": 5.7e-18}, "its_range_among_the_hybrids_in_decades": 0.2, "in_HSE06": {"coupling_eV_per_u½Å": 0.013, "coupling_taken_at": "N_Al(+2)", "Sommerfeld_factor_at_300_K": 0.0011, "coefficient_at_300_K_cm³_per_s": 3.2e-11, "cross_section_cm²": {"150 K": 4.2e-19, "450 K": 9.3e-18}, "its_activation_energy_near_300_K_eV": 0.07}}, "agreement_between_methods": {"the_level_lies": {"in the gap's lower half": "HSE06, DD-r²SCAN, HISS and r²SCAN"}, "the_electron's_capture_is": {"inverted": "HSE06, DD-r²SCAN, HISS and r²SCAN"}, "the_hole's_capture_is": {"inverted": "HSE06, DD-r²SCAN and HISS", "not inverted": "r²SCAN"}, "range_of_λ_among_the_hybrids_as_percent_of_its_mean": 21}, "atoms_in_HSE06": {"orbital_that_takes_the_carrier": "By Löwdin's projections at x = 0.4 and one k-point, which can make like atoms differ, it has 35% on N5 (mostly p) and 32% on N1 (mostly p), and 2% on the half of the atoms that is furthest from the defect.", "bonds_and_near_distances_that_change_most_Å_from_+2_to_+1": ["N5–N1 1.546 → 2.536", "N5–Al3 2.058 → 1.807", "Al2–N5 2.053 → 1.809", "Al1–N5 2.048 → 1.824", "N4–N1 1.545 → 1.443", "N3–N1 1.545 → 1.445"], "columns": "atom | place at x = 0, in Å from the defect's middle | move to x = 1, in Å | moments at x = 0 and 1, in μB | Bader charges likewise", "nearest_atoms": ["N1 | 0.00 0.00 0.00 | 0.37 0.22 0.14 | 0.00 0.48 | 0.14 0.07", "N2 | 0.00 1.46 -0.51 | 0.14 0.06 0.06 | 0.00 0.08 | -1.51 -1.47", "N3 | 1.26 -0.73 -0.51 | 0.11 0.09 0.06 | 0.00 0.08 | -1.51 -1.47", "N4 | 0.00 0.00 1.54 | 0.15 0.09 0.02 | 0.00 0.07 | -1.52 -1.48", "N5 | -1.26 -0.73 -0.51 | -0.45 -0.26 -0.13 | 0.00 0.09 | -1.51 -2.33", "Al1 | -1.50 -0.87 -2.54 | -0.10 -0.06 0.08 | 0.00 0.01 | 2.48 2.48", "Al2 | -1.49 -2.70 0.01 | -0.11 0.01 -0.06 | 0.00 0.01 | 2.48 2.48", "Al3 | -3.09 0.06 0.01 | -0.04 -0.10 -0.06 | 0.00 0.01 | 2.48 2.48"]}, "curves_in_HSE06": {"columns": "x | Q in u½Å | the cell's energy in eV above its own minimum, of N_Al(+2) | of N_Al(+1). Brackets mark a point that the curve leaves out, as one charge's electrons are changing their state there or before it, and a dash one that wasn't obtained.", "points": ["-0.44 | -1.53 | 2.705 | (5.319)", "-0.36 | -1.26 | 1.465 | (4.055)", "-0.27 | -0.92 | 0.607 | (3.167)", "-0.24 | -0.83 | 0.465 | (3.018)", "0.00 | 0.00 | 0.000 | (2.358)", "0.20 | 0.69 | 0.123 | 1.663", "0.40 | 1.39 | 0.326 | 0.808", "0.60 | 2.08 | 0.507 | 0.302", "0.80 | 2.78 | 0.677 | 0.070", "1.00 | 3.47 | 0.881 | 0.000", "1.28 | 4.45 | 1.310 | 0.174", "1.51 | 5.26 | 1.842 | 0.615", "1.76 | 6.13 | (2.652) | 1.389", "2.05 | 7.10 | – | 2.581"]}, "host_crystal": {"primitive_cell_Å": ["3.1071 0.0000 0.0000", "-1.5536 2.6908 0.0000", "0.0000 0.0000 4.9789"], "supercell_matrix": [[-4, 0, 0], [1, -2, 2], [2, 5, 0]], "nearest_image_Å": 12.4, "means_over_directions_in_r²SCAN": {"optical_permittivity": 4.24, "static_permittivity": 8.23, "mean_longitudinal_optical_phonon_meV": 113}, "masses_of_one_band_and_valley_in_HSE06": {"electron": {"density_of_states": 0.3, "harmonic_mean": 0.3}, "hole": {"density_of_states": 1.6, "harmonic_mean": 0.64}}}, "notes_on_the_results": {"notes_with_values_in_HSE06_unless_they_name_another_method": ["At the other charge's structure N_Al(+2) has a lower electronic state than the one whose values are given: by 0.14 eV in HSE06 (net spin 0 μB), 0.31 eV in DD-r²SCAN (net spin 0 μB) and 0.38 eV in HISS (net spin 0 μB).", "In HSE06, DD-r²SCAN, HISS and r²SCAN the level stops moving along the line before it reaches the conduction band. An excited state, which an extended curve may follow, or other motions could still take it there, so this doesn't show that electrons are captured slowly.", "In HSE06, DD-r²SCAN, HISS and r²SCAN the carrier changes its orbital on the defect between the minima. The curves keep to one orbital, so barriers beyond that change are less sure.", "In DD-r²SCAN the level stops moving along the line before it reaches the valence band. An excited state, which an extended curve may follow, or other motions could still take it there, so this doesn't show that holes are captured slowly."]}, "run_times": ["HSE06 relaxation and search for lower electronic states in our DFT code, 3 runs (160 atoms): 13 to 22 s each on one H200.", "HSE06 in our DFT code: both charges' relaxations, the points of both curves, and the searches for lower electronic states (160 atoms): 104 s on one H200.", "HSE06 relaxation of the perfect supercell, and band edges in the primitive cell, in our DFT code (160 atoms): 16 s on one H200.", "HSE06 electron–phonon couplings with the band edges in our DFT code (160 atoms): 69 s on one H200.", "DD-r²SCAN in our DFT code: both charges' relaxations, the points of both curves, and the searches for lower electronic states (160 atoms): 137 s on one H200.", "DD-r²SCAN relaxation of the perfect supercell, and band edges in the primitive cell, in our DFT code (160 atoms): 17 s on one H200.", "HISS in our DFT code: both charges' relaxations, the points of both curves, and the searches for lower electronic states (160 atoms): 142 s on one H200.", "HISS relaxation of the perfect supercell, and band edges in the primitive cell, in our DFT code (160 atoms): 34 s on one H200.", "r²SCAN in our DFT code: both charges' relaxations, the points of both curves, and the searches for lower electronic states (160 atoms): 275 s on 32 vCPUs (AMD EPYC).", "r²SCAN relaxation of the perfect supercell, and band edges in the primitive cell, in our DFT code (160 atoms): 12 s on one H200."]}